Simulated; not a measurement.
{"formula": "Ca4Te3Br2", "space_group": "C2/m", "property": "Bader charges", "method": {"name": "r²SCAN+rVV10, with Bader's analysis of the density", "program": "our DFT code", "known_error": "In our tests on over 100 crystals, our DFT code's and VASP's mean charges of an element differed by 0.01 e in the median, and by about 0.3 e at most, in perchlorates, where our DFT code's match a calculation with all the electrons."}, "notes": ["A Bader charge is not an oxidation state: in a salt it's usually smaller, and in an alloy it also counts how the atoms share the space.", "Our own script averages the atoms' charges, and gives any maximum of the density on a bond between two like atoms of a non-metal or metalloid to those atoms.", "The values leave out spin–orbit coupling.", "The remaining notes are on the crystal's structure and ground state.", "The gap in r²SCAN+rVV10 is typically 20 to 30% too narrow, by our tests.", "With spin–orbit coupling a gap in r²SCAN+rVV10 is usually too narrow, so it needn't be nearer the real one than the gap without."], "structure": {"cell": {"a": 14.814, "b": 4.428, "c": 11.018, "beta": 123.61}, "sites": [["Ca", "4i", 0.22, 0, 0.3033], ["Ca", "4i", 0.3993, 0, 0.0991], ["Te", "2a", 0, 0, 0], ["Te", "4i", 0.1809, 0, 0.783], ["Br", "4i", 0.3777, 0, 0.6198]], "relaxed_in": "r²SCAN+rVV10", "starting_structure": "a calculated one from the Alexandria database"}, "values": {"mean_charges_e": {"Ca": 1.5, "Te": -1.45, "Br": -0.83}, "mean_basin_volumes_Å3": {"Ca": 14.6, "Te": 52.3, "Br": 40.7}}, "ground_state": {"method": "r²SCAN+rVV10", "program": "our DFT code", "energy_above_hull_meV_per_atom": 44, "magnetic_order": "none"}, "run_times": {"this_property": ["Our DFT code, r²SCAN+rVV10 single point with Bader charges (9 atoms, 144 k-points): 11 s on 16 vCPUs (Intel Xeon)."]}}